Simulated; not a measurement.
{"formula": "ZrPdCuZn", "space_group": "F-43m", "property": "optical response and colour of a metal", "method": {"name": "r²SCAN", "program": "dft", "known_error": "In our tests on 21 metals, its reflectance near 633 nm missed the measured one by 4 percentage points in the median, but by 19 to 28 in copper, TiN and AuAl₂, and in an earlier test by 38 in VN."}, "notes": ["The spectrum is that of independent particles, without local fields or spin–orbit coupling. The free electrons' damping isn't calculated, but taken as 0.1 eV. The transitions between bands are smeared by 0.1 eV, and their lifetimes, which would smooth peaks and dips, are left out.", "A reflectance is a flat surface's at normal incidence, and the colour is that of its mirror reflection in daylight. They and ε are means over polarisations. The film is free-standing and has that mean ε, and the sunlight is AM1.5G. The sphere is far smaller than the wavelength, and a value for a range is a mean over photon energy. The dip is the lowest clear local minimum from 390 to 750 nm, and its place is only rough.", "r²SCAN puts the filled d bands of Cu too high, so any transitions from them begin too low, in a true metal by some tenths of an eV.", "The lowest plasmon is taken as the first energy at which ε₁ rises through zero with an ε₂ under 2, or under 5 if that zero is sharp. The strongest peak of energy loss can lie far higher. Over 8 eV ε₁ often grazes zero, so the plasmon can be many eV wide, and another zero could have counted. Its energy hasn't been tested against measurement."], "values": {"unscreened_plasma_energy_of_free_electrons_eV": 4.65, "lowest_plasmon_eV": 13.53, "interband_onset_eV": null, "reflectance_percent": {"450 nm": 39, "550 nm": 39, "633 nm": 38, "650 nm": 42}, "permittivity_at_633_nm": {"ε1": 0.28, "ε2": 8.3}, "dip_in_reflectance": {"wavelength_nm": 600, "reflectance_percent": 34}, "interband_ε2": {"0.5 eV": 96, "0.75 eV": 46, "1 eV": 25, "1.25 eV": 16, "1.5 eV": 12, "2 eV": 7.9, "3 eV": 11, "5 eV": 15}, "colour_CIELAB": {"L*": 68, "a*": -5, "b*": -1, "C*": 5}, "sunlight_absorbed_by_an_opaque_piece_percent": 43, "daylight_through_a_10_nm_film_percent": 39, "absorption_of_a_small_sphere_in_water_um2_per_um3": {"400 to 700 nm": 17, "700 to 1350 nm": 8.3}, "mean_interband_ε2_from_800_to_2500_nm": 34}, "structure": {"cell": {"a": 6.297}, "sites": [["Zr", "4a", 0, 0, 0], ["Pd", "4c", 0.25, 0.25, 0.25], ["Cu", "4d", 0.75, 0.75, 0.75], ["Zn", "4b", 0.5, 0.5, 0.5]], "relaxed_in": "r²SCAN", "starting_structure": "a calculated one from the Open Quantum Materials Database"}, "ground_state": {"method": "r²SCAN", "program": "dft", "energy_above_hull_meV_per_atom": 65, "magnetic_order": "none"}, "notes_on_the_results": {"notes": ["The mean ε₁ first rises through zero at 1.95 eV, but with an ε₂ of 8.4 that is too damped to count as a plasmon. The lowest zero that is sharp, or has little loss, is the plasmon at 13.53 eV.", "Up to 8 eV, the mean ε₂ of the transitions between bands has local peaks of 14 at 3.2 eV and 14 at 5.0 eV. It is already over 1 at 0.3 eV, the lowest energy that is looked at, so no onset is given. A clear window, in which it stays under 1 just above the plasmon, is looked for only where the plasmon lies under 5 eV.", "Between 0.5 and 5 eV, a small sphere of it in water absorbs with its most prominent peak at 1.91 eV, where its cross-section for each volume is 22 μm² per μm³ and ε is −0.80 + 8.6i. By 5 eV that cross-section has risen further, to 35. The sphere's plasmon needs ε₁ near −3.5 and a small ε₂."]}, "run_times": {"this_property": ["r²SCAN single point with independent-particle optics (4 atoms, 1,024 k-points, 62 bands, k·p interpolation between the k-points): 26 s on 4 vCPUs (AMD EPYC)."]}}